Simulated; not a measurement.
{"formula": "KBiF6", "space_group": "Ia-3", "property": "Bader charges", "method": {"name": "r²SCAN, with Bader's analysis of the density", "program": "our DFT code", "known_error": "In our tests on over 100 crystals, our DFT code's and VASP's mean charges of an element differed by 0.01 e in the median, and by about 0.3 e at most, in perchlorates, where our DFT code's match a calculation with all the electrons."}, "notes": ["A Bader charge is not an oxidation state: in a salt it's usually smaller, and in an alloy it also counts how the atoms share the space.", "Our own script averages the atoms' charges, and gives any maximum of the density on a bond between two like atoms of a non-metal or metalloid to those atoms.", "The values leave out spin–orbit coupling.", "The remaining notes are on the crystal's structure and ground state.", "The gap of a halide in r²SCAN is typically 25 to 35% too narrow, by our tests."], "structure": {"cell": {"a": 10.32}, "sites": [["K", "8a", 0, 0, 0], ["Bi", "8b", 0.25, 0.25, 0.25], ["F", "48e", 0.1014, 0.14, 0.3093]], "relaxed_in": "r²SCAN", "starting_structure": "a calculated one from the Materials Project"}, "values": {"mean_charges_e": {"K": 0.93, "Bi": 3.03, "F": -0.66}, "mean_basin_volumes_Å3": {"K": 20.8, "Bi": 11.6, "F": 17.1}}, "ground_state": {"method": "r²SCAN", "program": "our DFT code", "energy_above_hull_meV_per_atom": 0, "magnetic_order": "none"}, "run_times": {"this_property": ["Our DFT code, r²SCAN single point with Bader charges (32 atoms, 5×5×5 k-mesh): 14 s on 16 vCPUs (AMD EPYC)."]}}